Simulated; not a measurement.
{"formula": "Ca4Al6O12Te", "space_group": "I-43m", "property": "refractive index and optical absorption", "method": {"name": "r²SCAN by independent particles, moved to HSE06's gap, without excitons, local fields, phonons or spin–orbit coupling", "program": "dft", "known_error": "In our tests on 54 crystals with direct gaps over 1.2 eV, it missed the refractive index measured below the gap by 3% on average, while Abbe numbers were about a quarter too high, and absorption near the edge was often only half the measured."}, "notes": ["The remaining notes are on the crystal's structure and ground state.", "The gap in r²SCAN is typically 20 to 30% too narrow, by our tests.", "With spin–orbit coupling a gap in r²SCAN is usually too narrow, so it needn't be nearer the real one than the gap without."], "caution": "Some of these results are doubtful; see the notes after them.", "structure": {"cell": {"a": 9.16}, "sites": [["Ca", "8c", 0.1968, 0.1968, 0.1968], ["Al", "12d", 0.25, 0.5, 0], ["O", "24g", 0.1504, 0.1504, 0.4372], ["Te", "2a", 0, 0, 0]], "relaxed_in": "r²SCAN", "starting_structure": "a calculated one from the Materials Project"}, "values": {"refractive_index_at_long_wavelengths": 1.71, "electronic_permittivity": 2.91, "refractive_index_at_589_nm": 1.75, "abbe_number": 26, "onset_of_direct_absorption_at_1_per_μm_eV": 4.21, "onset_above_band_gap_eV": 0.03, "onset_of_direct_absorption_at_10_per_μm_eV": 5.23, "direct_absorption_at_589_nm_per_μm": 0, "efficiency_of_an_ideal_solar_cell_0.5_μm_thick_by_direct_absorption_percent": 0.0}, "ground_state": {"method": "r²SCAN", "program": "dft", "energy_above_hull_meV_per_atom": 0, "magnetic_order": "none"}, "notes_on_the_results": {"notes": ["Every transition is moved up by 0.52 eV, which makes the least direct gap 4.19 eV, as in HSE06. That is also its band gap, to within 0.02 eV.", "The transition across r²SCAN's least direct gap, at Γ, is allowed: its Kane energy 2|p|²/m is 3.0 eV, as a mean over polarisations. That is summed over the 3 transitions within about 0.03 eV of the lowest.", "Up to 11 eV, the mean ε₂, smoothed, has peaks of 8.8 at 5.9 eV, 1.9 at 7.8 eV and 3.8 at 9.4 eV.", "Spin–orbit coupling, which is left out, narrows the least direct gap by 0.21 eV, and may move the onsets by as much.", "The onsets share the error of HSE06's gap. In our tests on crystals other than halides to which it gave 4 to 6 eV, HSE06 missed 14 measured band gaps by 0.4 eV on average, nearly always too narrow, and 28 edges of absorption by as much, either way."]}, "run_times": {"this_property": ["HSE06 single point with band energies (23 atoms, 3×3×3 k-mesh, bands at 1 k-point): 69 s on 16 vCPUs (AMD EPYC).", "r²SCAN single point with independent-particle optics, 2 runs (23 atoms, 4×4×4 k-mesh): 29 s (1 k-point for the optics, 63 empty bands) and 5.9 min (98 empty bands) on 4 vCPUs (Intel Xeon).", "Together these used 44 vCPU-minutes."]}}